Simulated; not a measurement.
{"formula": "Na2Al2Si3O10", "space_group": "C2", "property": "Raman spectrum", "method": {"name": "harmonic modes at Γ, from force constants, Born charges and Raman tensors by perturbation theory in r²SCAN, with Placzek's formula for a powder's areas at 532 nm and 300 K, off resonance", "program": "The DFT code, with our own scripts for the modes, their symmetries and their areas", "known_error": "In our tests on 40 insulators, half of 110 measured Raman lines were met within 1.4%, and nine in ten within 7%; the line of largest area was the one that is measured strongest in 8 of 10 crystals (whose spectra we took from memory), and no efficiency was set against a measured one."}, "notes": ["Strongest means of largest area. Widths aren't calculated, and a narrow line may stand taller.", "Only a few kinds of bond are examined in naming a mode's motion, so it may also stretch others.", "Stability away from Γ wasn't calculated.", "The remaining notes are on the crystal's structure and ground state.", "The gap in r²SCAN is typically 20 to 30% too narrow, by our tests."], "caution": "Some of these results are doubtful; see the notes after them.", "structure": {"cell": {"a": 15.98, "b": 6.397, "c": 11.483, "beta": 133.7}, "sites": [["Na", "4c", 0.1178, 0, 0.3588], ["Na", "4c", 0.2486, 0.2854, 0.8609], ["Al", "4c", 0.0987, 0.5161, 0.2221], ["Al", "4c", 0.1312, 0.763, 0.7177], ["Si", "2a", 0, 0.9003, 0], ["Si", "2b", 0, 0.1468, 0.5], ["Si", "4c", 0.0943, 0.5193, 0.4637], ["Si", "4c", 0.1264, 0.2734, 0.0223], ["O", "4c", -0.0058, 0.7119, 0.6455], ["O", "4c", 0.0313, 0.2878, 0.4148], ["O", "4c", 0.0449, 0.4479, 0.8873], ["O", "4c", 0.0603, 1.0421, 0.9553], ["O", "4c", 0.1008, 0.7662, 0.1597], ["O", "4c", 0.1146, 1.0166, 0.645], ["O", "4c", 0.1537, 0.3272, 0.1829], ["O", "4c", 0.1585, 0.5529, 0.6486], ["O", "4c", 0.1777, 0.5093, 0.4298], ["O", "4c", 0.249, 0.2538, 0.0709]], "relaxed_in": "r²SCAN", "starting_structure": "a calculated one from the Materials Project"}, "values": {"lines_allowed_by_symmetry": 99, "strongest_line_cm-1": 478, "strongest_line_percent_of_area": 14, "strongest_line_efficiency_1e-9_per_cm_per_sr": 11, "total_efficiency_1e-9_per_cm_per_sr": 78, "lines": [{"frequency_cm-1": 80, "symmetry": "B", "area_percent_of_strongest": "<1", "kinetic_energy_and_motion": "Na 85%"}, {"frequency_cm-1": 83, "symmetry": "A", "area_percent_of_strongest": 2, "kinetic_energy_and_motion": "Na 62%, O 26%"}, {"frequency_cm-1": 88, "symmetry": "A", "area_percent_of_strongest": 8, "kinetic_energy_and_motion": "Na 76%"}, {"frequency_cm-1": 94, "symmetry": "B", "area_percent_of_strongest": 5, "kinetic_energy_and_motion": "Na 63%, O 27%"}, {"frequency_cm-1": 99, "symmetry": "B", "area_percent_of_strongest": 1, "kinetic_energy_and_motion": "Na 59%, O 28%"}, {"frequency_cm-1": 105, "symmetry": "B", "area_percent_of_strongest": 4, "kinetic_energy_and_motion": "Na 70%, O 18%"}, {"frequency_cm-1": 106, "symmetry": "A", "area_percent_of_strongest": 11, "kinetic_energy_and_motion": "O 57%, Na 22%"}, {"frequency_cm-1": 120, "symmetry": "A", "area_percent_of_strongest": 1, "kinetic_energy_and_motion": "Na 66%, O 20%"}, {"frequency_cm-1": 126, "symmetry": "A", "area_percent_of_strongest": 3, "kinetic_energy_and_motion": "Na 67%, O 21%"}, {"frequency_cm-1": 134, "symmetry": "B", "area_percent_of_strongest": "<1", "kinetic_energy_and_motion": "O 46%, Na 41%"}, {"frequency_cm-1": 136, "symmetry": "A", "area_percent_of_strongest": 1, "kinetic_energy_and_motion": "Na 78%, O 16%"}, {"frequency_cm-1": 139, "symmetry": "B", "area_percent_of_strongest": "<1", "kinetic_energy_and_motion": "Na 56%, O 31%"}, {"frequency_cm-1": 144, "symmetry": "A", "area_percent_of_strongest": 4, "kinetic_energy_and_motion": "O 49%, Na 29%"}, {"frequency_cm-1": 146, "symmetry": "B", "area_percent_of_strongest": 1, "kinetic_energy_and_motion": "Na 64%, O 30%"}, {"frequency_cm-1": 148, "symmetry": "A", "area_percent_of_strongest": 1, "kinetic_energy_and_motion": "O 48%, Na 39%"}, {"frequency_cm-1": 150, "symmetry": "B", "area_percent_of_strongest": 2, "kinetic_energy_and_motion": "O 59%, Na 26%"}, {"frequency_cm-1": 150, "symmetry": "A", "area_percent_of_strongest": 11, "kinetic_energy_and_motion": "O 46%, Na 43%"}, {"frequency_cm-1": 162, "symmetry": "A", "area_percent_of_strongest": 3, "kinetic_energy_and_motion": "Na 49%, O 36%"}, {"frequency_cm-1": 165, "symmetry": "B", "area_percent_of_strongest": "<1", "kinetic_energy_and_motion": "Na 47%, O 38%"}, {"frequency_cm-1": 172, "symmetry": "B", "area_percent_of_strongest": 1, "kinetic_energy_and_motion": "O 51%, Na 35%"}, {"frequency_cm-1": 175, "symmetry": "A", "area_percent_of_strongest": 13, "kinetic_energy_and_motion": "O 53%, Na 24%, Al 19%"}, {"frequency_cm-1": 179, "symmetry": "B", "area_percent_of_strongest": "<1", "kinetic_energy_and_motion": "O 70%, Si 18%"}, {"frequency_cm-1": 186, "symmetry": "A", "area_percent_of_strongest": 9, "kinetic_energy_and_motion": "O 66%, Si 15%, Na 15%"}, {"frequency_cm-1": 191, "symmetry": "B", "area_percent_of_strongest": 2, "kinetic_energy_and_motion": "O 65%, Si 24%"}, {"frequency_cm-1": 212, "symmetry": "A", "area_percent_of_strongest": 17, "kinetic_energy_and_motion": "O 58%, Si 22%, Al 18%"}, {"frequency_cm-1": 216, "symmetry": "B", "area_percent_of_strongest": 3, "kinetic_energy_and_motion": "O 68%, Si 16%"}, {"frequency_cm-1": 219, "symmetry": "B", "area_percent_of_strongest": 1, "kinetic_energy_and_motion": "O 68%, Si 24%"}, {"frequency_cm-1": 232, "symmetry": "A", "area_percent_of_strongest": 48, "kinetic_energy_and_motion": "O 76%"}, {"frequency_cm-1": 245, "symmetry": "A", "area_percent_of_strongest": 3, "kinetic_energy_and_motion": "O 78%"}, {"frequency_cm-1": 246, "symmetry": "B", "area_percent_of_strongest": 4, "kinetic_energy_and_motion": "O 60%, Al 25%"}, {"frequency_cm-1": 252, "symmetry": "B", "area_percent_of_strongest": 2, "kinetic_energy_and_motion": "O 68%, Al 21%"}, {"frequency_cm-1": 263, "symmetry": "A", "area_percent_of_strongest": 9, "kinetic_energy_and_motion": "O 79%"}, {"frequency_cm-1": 269, "symmetry": "B", "area_percent_of_strongest": 2, "kinetic_energy_and_motion": "O 66%, Si 25%"}, {"frequency_cm-1": 290, "symmetry": "A", "area_percent_of_strongest": 3, "kinetic_energy_and_motion": "O 71%"}, {"frequency_cm-1": 293, "symmetry": "B", "area_percent_of_strongest": 2, "kinetic_energy_and_motion": "O 78%, Si 17%"}, {"frequency_cm-1": 305, "symmetry": "A", "area_percent_of_strongest": 10, "kinetic_energy_and_motion": "O 62%, Al 21%"}, {"frequency_cm-1": 311, "symmetry": "B", "area_percent_of_strongest": 4, "kinetic_energy_and_motion": "O 78%"}, {"frequency_cm-1": 312, "symmetry": "B", "area_percent_of_strongest": 3, "kinetic_energy_and_motion": "O 72%, Al 18%"}, {"frequency_cm-1": 314, "symmetry": "A", "area_percent_of_strongest": 7, "kinetic_energy_and_motion": "O 77%"}, {"frequency_cm-1": 328, "symmetry": "B", "area_percent_of_strongest": 3, "kinetic_energy_and_motion": "O 71%, Si 18%"}, {"frequency_cm-1": 338, "symmetry": "B", "area_percent_of_strongest": "<1", "kinetic_energy_and_motion": "O 62%, Al 26%"}, {"frequency_cm-1": 347, "symmetry": "A", "area_percent_of_strongest": 11, "kinetic_energy_and_motion": "O 81%"}, {"frequency_cm-1": 357, "symmetry": "A", "area_percent_of_strongest": 2, "kinetic_energy_and_motion": "O 74%, Al 18%"}, {"frequency_cm-1": 360, "symmetry": "B", "area_percent_of_strongest": "<1", "kinetic_energy_and_motion": "O 77%"}, {"frequency_cm-1": 375, "symmetry": "B", "area_percent_of_strongest": 2, "kinetic_energy_and_motion": "O 55%, Al 32%"}, {"frequency_cm-1": 380, "symmetry": "A", "area_percent_of_strongest": 15, "kinetic_energy_and_motion": "O 72%, Si 23%"}, {"frequency_cm-1": 383, "symmetry": "A", "area_percent_of_strongest": 4, "kinetic_energy_and_motion": "O 72%, Si 22%"}, {"frequency_cm-1": 412, "symmetry": "B", "area_percent_of_strongest": "<1", "kinetic_energy_and_motion": "O 65%, Si 25%"}, {"frequency_cm-1": 415, "symmetry": "A", "area_percent_of_strongest": 7, "kinetic_energy_and_motion": "O 63%, Si 25%"}, {"frequency_cm-1": 416, "symmetry": "B", "area_percent_of_strongest": 2, "kinetic_energy_and_motion": "O 74%"}, {"frequency_cm-1": 423, "symmetry": "B", "area_percent_of_strongest": "<1", "kinetic_energy_and_motion": "O 83%"}, {"frequency_cm-1": 428, "symmetry": "A", "area_percent_of_strongest": 4, "kinetic_energy_and_motion": "O 63%, Si 23%"}, {"frequency_cm-1": 438, "symmetry": "A", "area_percent_of_strongest": 2, "kinetic_energy_and_motion": "O 59%, Al 22%, Si 19%"}, {"frequency_cm-1": 445, "symmetry": "B", "area_percent_of_strongest": "<1", "kinetic_energy_and_motion": "O 70%, Si 25%"}, {"frequency_cm-1": 468, "symmetry": "B", "area_percent_of_strongest": "<1", "kinetic_energy_and_motion": "O 60%, Si 30%"}, {"frequency_cm-1": 470, "symmetry": "B", "area_percent_of_strongest": "<1", "kinetic_energy_and_motion": "O 68%, Si 25%"}, {"frequency_cm-1": 478, "symmetry": "A", "area_percent_of_strongest": 100, "kinetic_energy_and_motion": "O 61%, Al 25%"}, {"frequency_cm-1": 497, "symmetry": "A", "area_percent_of_strongest": 24, "kinetic_energy_and_motion": "O 79%, Si 16%"}, {"frequency_cm-1": 500, "symmetry": "A", "area_percent_of_strongest": 28, "kinetic_energy_and_motion": "O 85%"}, {"frequency_cm-1": 545, "symmetry": "A", "area_percent_of_strongest": 76, "kinetic_energy_and_motion": "O 96%"}, {"frequency_cm-1": 552, "symmetry": "A", "area_percent_of_strongest": 83, "kinetic_energy_and_motion": "O 95%"}, {"frequency_cm-1": 579, "symmetry": "B", "area_percent_of_strongest": "<1", "kinetic_energy_and_motion": "O 68%, Si 16%, Al 16%"}, {"frequency_cm-1": 612, "symmetry": "A", "area_percent_of_strongest": 4, "kinetic_energy_and_motion": "O 51%, Al 36%"}, {"frequency_cm-1": 616, "symmetry": "B", "area_percent_of_strongest": "<1", "kinetic_energy_and_motion": "O 62%, Al 20%, Si 18%"}, {"frequency_cm-1": 623, "symmetry": "A", "area_percent_of_strongest": 5, "kinetic_energy_and_motion": "O 49%, Al 38%"}, {"frequency_cm-1": 629, "symmetry": "B", "area_percent_of_strongest": "<1", "kinetic_energy_and_motion": "O 58%, Al 22%, Si 19%"}, {"frequency_cm-1": 651, "symmetry": "A", "area_percent_of_strongest": "<1", "kinetic_energy_and_motion": "O 57%, Si 24%, Al 18%"}, {"frequency_cm-1": 660, "symmetry": "B", "area_percent_of_strongest": 1, "kinetic_energy_and_motion": "O 58%, Al 22%, Si 20%"}, {"frequency_cm-1": 671, "symmetry": "A", "area_percent_of_strongest": 3, "kinetic_energy_and_motion": "O 43%, Si 38%, Al 18%"}, {"frequency_cm-1": 684, "symmetry": "A", "area_percent_of_strongest": 4, "kinetic_energy_and_motion": "O 45%, Al 28%, Si 27%"}, {"frequency_cm-1": 691, "symmetry": "B", "area_percent_of_strongest": 2, "kinetic_energy_and_motion": "O 43%, Al 42%"}, {"frequency_cm-1": 721, "symmetry": "B", "area_percent_of_strongest": "<1", "kinetic_energy_and_motion": "Al 40%, O 38%, Si 22%"}, {"frequency_cm-1": 731, "symmetry": "B", "area_percent_of_strongest": "<1", "kinetic_energy_and_motion": "O 43%, Al 35%, Si 22%"}, {"frequency_cm-1": 738, "symmetry": "A", "area_percent_of_strongest": 6, "kinetic_energy_and_motion": "O 41%, Al 37%, Si 22%"}, {"frequency_cm-1": 740, "symmetry": "B", "area_percent_of_strongest": "<1", "kinetic_energy_and_motion": "O 49%, Al 28%, Si 23%"}, {"frequency_cm-1": 752, "symmetry": "A", "area_percent_of_strongest": 10, "kinetic_energy_and_motion": "Al 41%, O 37%, Si 22%"}, {"frequency_cm-1": 769, "symmetry": "B", "area_percent_of_strongest": 2, "kinetic_energy_and_motion": "Si 56%, O 33%"}, {"frequency_cm-1": 777, "symmetry": "A", "area_percent_of_strongest": 1, "kinetic_energy_and_motion": "O 48%, Al 32%, Si 19%"}, {"frequency_cm-1": 791, "symmetry": "B", "area_percent_of_strongest": "<1", "kinetic_energy_and_motion": "Si 48%, O 39%"}, {"frequency_cm-1": 907, "symmetry": "B", "area_percent_of_strongest": 3, "kinetic_energy_and_motion": "O 69%, Si 30%; stretches Si–O"}, {"frequency_cm-1": 912, "symmetry": "A", "area_percent_of_strongest": 13, "kinetic_energy_and_motion": "O 72%, Si 25%; stretches Si–O"}, {"frequency_cm-1": 923, "symmetry": "B", "area_percent_of_strongest": 3, "kinetic_energy_and_motion": "O 70%, Si 26%; stretches Si–O"}, {"frequency_cm-1": 929, "symmetry": "A", "area_percent_of_strongest": 2, "kinetic_energy_and_motion": "O 76%, Si 17%; stretches Si–O"}, {"frequency_cm-1": 956, "symmetry": "A", "area_percent_of_strongest": 1, "kinetic_energy_and_motion": "O 69%, Si 29%; stretches Si–O"}, {"frequency_cm-1": 961, "symmetry": "B", "area_percent_of_strongest": 2, "kinetic_energy_and_motion": "O 71%, Si 27%; stretches Si–O"}, {"frequency_cm-1": 962, "symmetry": "A", "area_percent_of_strongest": 1, "kinetic_energy_and_motion": "O 66%, Si 33%; stretches Si–O"}, {"frequency_cm-1": 975, "symmetry": "B", "area_percent_of_strongest": 1, "kinetic_energy_and_motion": "O 70%, Si 29%; stretches Si–O"}, {"frequency_cm-1": 991, "symmetry": "A", "area_percent_of_strongest": 4, "kinetic_energy_and_motion": "O 67%, Si 32%; stretches Si–O"}, {"frequency_cm-1": 992, "symmetry": "B", "area_percent_of_strongest": 2, "kinetic_energy_and_motion": "O 69%, Si 29%; stretches Si–O"}, {"frequency_cm-1": 999, "symmetry": "A", "area_percent_of_strongest": 27, "kinetic_energy_and_motion": "O 75%, Si 24%; stretches Si–O"}, {"frequency_cm-1": 1002, "symmetry": "B", "area_percent_of_strongest": 4, "kinetic_energy_and_motion": "O 66%, Si 33%; stretches Si–O"}, {"frequency_cm-1": 1012, "symmetry": "A", "area_percent_of_strongest": 7, "kinetic_energy_and_motion": "O 85%; stretches Si–O"}, {"frequency_cm-1": 1013, "symmetry": "B", "area_percent_of_strongest": 2, "kinetic_energy_and_motion": "O 74%, Si 24%; stretches Si–O"}, {"frequency_cm-1": 1023, "symmetry": "A", "area_percent_of_strongest": 7, "kinetic_energy_and_motion": "O 82%; stretches Si–O"}, {"frequency_cm-1": 1028, "symmetry": "B", "area_percent_of_strongest": 2, "kinetic_energy_and_motion": "O 75%, Si 21%; stretches Si–O"}, {"frequency_cm-1": 1030, "symmetry": "A", "area_percent_of_strongest": 3, "kinetic_energy_and_motion": "O 67%, Si 31%; stretches Si–O"}, {"frequency_cm-1": 1051, "symmetry": "B", "area_percent_of_strongest": "<1", "kinetic_energy_and_motion": "O 71%, Si 26%; stretches Si–O"}, {"frequency_cm-1": 1079, "symmetry": "A", "area_percent_of_strongest": 1, "kinetic_energy_and_motion": "O 70%, Si 27%; stretches Si–O"}, {"frequency_cm-1": 1104, "symmetry": "B", "area_percent_of_strongest": "<1", "kinetic_energy_and_motion": "O 62%, Si 37%; stretches Si–O"}], "optical_modes_by_where_symmetry_allows_them": {"Raman and infrared": "49A + 50B"}, "mean_electronic_permittivity": 2.39}, "ground_state": {"method": "r²SCAN", "program": "dft", "energy_above_hull_meV_per_atom": 45, "magnetic_order": "none"}, "notes_on_the_results": {"notes": ["The line at 552 cm⁻¹ is 83% as strong as the strongest, so a small error could make them change places.", "In the vibration at 478 cm⁻¹, with the largest move of an atom taken as 0.1 Å, the first-order changes of length include 0.00 to +0.03 Å for Si–O (1.60 to 1.67 Å long, and changing most at 1.64), −0.01 to +0.06 Å for Al–O (1.73 to 1.77 Å long, and changing most at 1.76) and −0.11 to +0.03 Å for Na–O (2.37 to 2.75 Å long, and changing most at 2.37).", "For the three strongest lines, the sites with at least 15% of the kinetic energy are: O9 (19%) in the A line at 478 cm⁻¹; O8 (36%) and O1 (29%) in the A line at 552 cm⁻¹; O7 (30%), O3 (29%) and O4 (20%) in the A line at 545 cm⁻¹. An element's sites are numbered in the structure's order.", "Polar modes are given at their transverse frequencies, with only the Raman area that is scattered within about 15 cm⁻¹ of those. Their longitudinal and oblique waves scatter at other frequencies, up to 1134 cm⁻¹, and are left out of the lines, the total and the shares.", "The remaining notes are on the crystal's structure and ground state.", "Learned potentials relaxed some other structures of this formula and put them higher, and DFT didn't calculate them, so one may still be lower."]}, "run_times": {"this_property": ["r²SCAN DFPT Γ-point phonons, permittivity and Born charges with their ground state (34 atoms, 24 k-points, further k-points of its own for the field's response): 2.0 min on 16 vCPUs (Intel Xeon).", "r²SCAN DFPT Raman tensors and χ⁽²⁾ with their ground state (34 atoms, 18 k-points, further k-points of its own for the field's response): 77 s on 16 vCPUs (Intel Xeon).", "Together these used 52 vCPU-minutes."]}}